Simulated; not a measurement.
{"formula": "Ta3O8", "space_group": "Pmma", "property": "Bader charges", "method": {"name": "r²SCAN, with Bader's analysis of the density", "program": "our DFT code", "known_error": "In our tests on over 100 crystals, our DFT code's and VASP's mean charges of an element differed by 0.01 e in the median, and by about 0.3 e at most, in perchlorates, where our DFT code's match a calculation with all the electrons."}, "notes": ["Sites are numbered by element in the order of the structure's list, and are given only where an element's atoms differ by 0.05 e or more.", "A Bader charge is not an oxidation state: in a salt it's usually smaller, and in an alloy it also counts how the atoms share the space.", "Our own script averages the atoms' charges, and gives any maximum of the density on a bond between two like atoms of a non-metal or metalloid to those atoms.", "Electrons between the atoms, as in an electride, count as an atom's unless the density has a maximum there.", "The values leave out spin–orbit coupling.", "The remaining notes are on the crystal's structure and ground state.", "r²SCAN can give a metal moments that are too large, or that the real one lacks, and can choose the wrong order."], "caution": "The crystal's structure or ground state is in some doubt; see the notes after the results.", "values": {"mean_charges_e": {"Ta": 3.08, "O": -1.16}, "charges_of_unlike_sites_e": {"O1": -1.1, "O2": -1.22, "O3": -1.1, "O4": -1.16, "O5": -1.15, "O6": -1.23, "O7": -1.13, "O8": -1.23, "O9": -1.11, "O10": -1.11}, "mean_basin_volumes_Å3": {"Ta": 9.1, "O": 14.8}}, "structure": {"cell": {"a": 16.848, "b": 3.886, "c": 9.03}, "sites": [["Ta", "2e", 0.25, 0, 0.0584], ["Ta", "2e", 0.25, 0, 0.6915], ["Ta", "4i", 0.0596, 0, 0.8142], ["Ta", "4i", 0.1296, 0, 0.4011], ["O", "2a", 0, 0, 0], ["O", "2e", 0.25, 0, 0.4636], ["O", "2f", 0.25, 0.5, 0.0495], ["O", "2f", 0.25, 0.5, 0.6974], ["O", "4i", 0.0218, 0, 0.3338], ["O", "4i", 0.132, 0, 0.6254], ["O", "4i", 0.1673, 0, 0.2011], ["O", "4i", 0.175, 0, 0.88], ["O", "4j", 0.0613, 0.5, 0.8258], ["O", "4j", 0.129, 0.5, 0.4125]], "relaxed_in": "r²SCAN", "starting_structure": "a calculated one from the Alexandria database"}, "ground_state": {"method": "r²SCAN", "program": "our DFT code", "energy_above_hull_meV_per_atom": 91, "magnetic_order": "ferromagnetic", "kind_of_order_is_decided_in_this_method": false}, "notes_on_the_results": {"notes": ["The remaining notes are on the crystal's structure and ground state.", "The magnetic order is undecided, since the lowest states are too close to rank with confidence.", "The ground state's Fermi level lies about 0.5 eV below a gap of about 2.7 eV, with 4 holes between them for every 44 atoms. The crystal's carriers and moments are those of holes in its anions' p bands. A functional without exact exchange spreads such holes too far, and so can a hybrid on the same symmetric structure. A real crystal would probably trap them, on single anions or in bonds between two, and not be a magnetic metal."]}, "run_times": {"this_property": ["Our DFT code, r²SCAN single point with Bader charges (44 atoms, 144 k-points, spin-polarised): 2.1 min on 16 vCPUs (AMD EPYC)."]}}